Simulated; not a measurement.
{"material": "I-43d Y₂C₃(100) on Fm-3m Pd(100)", "family": "joints between two conductors", "design": {"substrate": "Pd", "film": "Y2C3", "fit": 1}, "method": "One abrupt interface between two stoichiometric slabs in vacuum, at 0 K, with the film strained to the substrate. Each crystal was relaxed beforehand in r²SCAN+rVV10 in VASP. The learned potential PET-MAD ranked its faces and endings, and with D3 chose the arrangement, and but for a ferromagnet set the film's thinning and inner displacements and each slab's far face, which DFT holds as they are. r²SCAN+rVV10 in our DFT code (PAW, 480 eV, dipole correction) relaxed up to 6 Å on each side of the interface, and the same atoms of each slab alone, for up to three pairs of endings. The values are those of the pair with the highest work of separation less what its two cuts cost in the potential.", "check_against_measurements": {"summary": "The works were compared with published values for 30 pairs. The 6 pairs of solid elements, whose values rest on estimated surface energies, were 0.27 J/m² off (root mean square), but the 24 of a metal on a carbide, nitride or boride, mostly measured as liquid drops and then raised by 28% (the median by which the solid metals' calculated surface energies exceed their liquids' measured surface tensions), were 1.3 J/m² too high on average, and their differences hardly beat predicting none (1.15 against 1.26 J/m²). The work functions of 41 faces, nearly all of elements, were 0.31 eV off, and 0.11 eV too low on average. Works between other compounds, and the distance, are unchecked. About a fifth of the library was added after this comparison: most of its magnets, ordered alloys and semimetals, every crystal of over 24 atoms, and those with Pr, Nd or a noble gas.", "properties": {"work of separation": {"bar": "missed, with an error in a change of 1.18 J/m², against a bar of 0.45 and 1.44 for predicting no change", "least_change_taken_as_resolved": "1.45 J/m²"}, "contact potential": {"bar": "missed, with an error in a change of 0.41 eV, against a bar of 0.30 and 0.82 for predicting no change", "least_change_taken_as_resolved": "0.45 eV"}}}, "known_limit": "Where a line on other endings gives only their values, their warnings weren't printed. Such an ending may have a field, charge in its bands, next to no gap or rearranged atoms, as about half of those in a test of junctions did.", "warnings": ["Nothing tests whether the two crystals would react, or whether this interface could be grown. Other faces, endings or oxygen contents can give very different values."], "caution": "Some of these results are doubtful; see the notes after them.", "substrate": {"formula": "Pd", "space_group": "Fm-3m", "lattice_lengths_A": [3.897, 3.897, 3.897], "face": "(100)", "cells_in_the_ending": 1, "outer_planes_before_relaxing": "Pd, Pd at 1.9 Å", "bare_work_function_eV": 5.17}, "film": {"formula": "Y2C3", "space_group": "I-43d", "lattice_lengths_A": [8.221, 8.221, 8.221], "face": "(100)", "cells_in_the_ending": 1, "outer_planes_before_relaxing": "Y₂C, Y₂C at 1.3 Å, C₄ at 1.7 Å, Y₂C at 2.1 Å", "bare_work_function_eV": 2.91}, "fit": "1 cell of Y₂C₃(100) on 9 of Pd(100), with [001] along [011], in 68.3 Å² and 114 atoms; the film is strained by +0.6% and +0.6% in the plane and +0.0% along its normal", "values": {"work_of_separation_J_per_m2": 3.49, "shortest_distance_across_A": 2.06, "contact_potential_eV": -2.25}, "standard_errors": {}, "definitions": {"work_of_separation_J_per_m2": "The energy to part the interface into two relaxed slabs, with the film still strained.", "shortest_distance_across_A": "The shortest distance between an atom of the substrate and one of the film.", "contact_potential_eV": "The film's work function less the substrate's, on the bare faces that join."}, "search": ["the learned potential PET-MAD, with D3's dispersion, relaxed 30 placings of 3 pairs of endings, and has a work of separation of 3.62 J/m² for this one", "Y₂C₃ ends, before relaxing and in one cell of its face, in Y₂C, Y₂C at 1.3 Å, C₄ at 1.7 Å, Y₂C at 2.1 Å"], "other_endings": ["in the same DFT with Y₂C₃ ending in C₂, Y₂C at 0.4 Å, Y₂C at 1.7 Å, C₄ at 2.1 Å, which ranks 0.56 J/m² behind: contact potential −2.29 eV and work of separation 2.95 J/m²", "in the same DFT with Y₂C₃ ending in C₄, Y₂C at 0.4 Å, Y₂C at 1.7 Å, C₄ at 2.1 Å, which ranks 0.84 J/m² behind: contact potential −1.45 eV and work of separation 2.65 J/m²"], "bonding": "shortest distance across 2.06 Å (C–Pd, the film's atom first); contacts within 1.17 times their covalent radii and 0.7 Å of both atoms' shortest: C–Pd 5.9 per nm² at 2.06–2.10 Å, Y–Pd 16.1 per nm² at 2.47–3.26 Å", "structure": {"cell_A": [[8.267, 0.0, 0.0], [0.0, 8.267, 0.0], [0.0, 0.0, 38.4]], "symbols": "Pd Pd Pd Pd Pd Pd Pd Pd Pd Pd Pd Pd Pd Pd Pd Pd Pd Pd Pd Pd Pd Pd Pd Pd Pd Pd Pd Pd Pd Pd Pd Pd Pd Pd Pd Pd Pd Pd Pd Pd Pd Pd Pd Pd Pd Pd Pd Pd Pd Pd Pd Pd Pd Pd C C C C C Y Y Y Y C C C C C C Y Y Y Y C C C C C C Y Y Y Y C C C C C C Y Y Y Y C C C C C C Y Y Y Y C C C C C C Y Y Y Y C", "substrate_atoms": 54, "positions_from_the_learned_potential_A": [[1.38, 1.38, 7.69], [0.0, 0.0, 9.61], [1.38, 1.38, 11.54], [8.22, 0.0, 13.54], [1.42, 1.38, 15.52], [0.37, 8.15, 17.59], [1.38, 4.13, 7.69], [0.0, 2.76, 9.61], [1.38, 4.13, 11.54], [8.22, 2.7, 13.48], [1.43, 4.04, 15.17], [0.06, 2.74, 17.37], [1.38, 6.89, 7.69], [0.0, 5.51, 9.61], [1.38, 6.89, 11.54], [8.24, 5.56, 13.5], [1.44, 6.97, 15.36], [0.61, 5.36, 17.17], [4.14, 1.38, 7.69], [2.76, 0.0, 9.61], [4.14, 1.38, 11.54], [2.74, 0.04, 13.45], [4.06, 1.42, 15.5], [2.63, 1.15, 18.27], [4.14, 4.13, 7.69], [2.76, 2.76, 9.61], [4.14, 4.13, 11.54], [2.78, 2.71, 13.41], [4.13, 4.15, 15.25], [2.73, 3.68, 17.51], [4.14, 6.89, 7.69], [2.76, 5.51, 9.61], [4.14, 6.89, 11.54], [2.75, 5.54, 13.39], [4.06, 6.87, 15.3], [2.58, 6.59, 18.42], [6.89, 1.38, 7.69], [5.51, 0.0, 9.61], [6.89, 1.38, 11.54], [5.53, 0.01, 13.54], [6.85, 1.28, 15.59], [4.78, 8.07, 17.5], [6.89, 4.13, 7.69], [5.51, 2.76, 9.61], [6.89, 4.13, 11.54], [5.55, 2.72, 13.51], [6.92, 4.22, 15.46], [5.42, 2.95, 17.3], [6.89, 6.89, 7.69], [5.51, 5.51, 9.61], [6.89, 6.89, 11.54], [5.57, 5.55, 13.48], [6.84, 6.89, 15.83], [4.84, 5.49, 17.47], [0.55, 2.0, 30.33], [4.76, 5.15, 30.35], [0.18, 3.15, 30.67], [5.12, 3.99, 30.71], [6.79, 7.7, 30.3], [6.31, 1.92, 30.18], [7.27, 5.22, 30.12], [1.05, 8.26, 28.96], [4.31, 7.17, 28.96], [6.8, 7.81, 29.0], [4.42, 1.5, 28.4], [0.95, 5.71, 28.38], [3.2, 1.18, 28.75], [2.19, 5.97, 28.72], [6.82, 3.74, 28.23], [4.39, 4.0, 28.11], [0.99, 3.18, 28.1], [7.25, 6.06, 26.89], [6.4, 1.07, 26.91], [6.87, 3.55, 26.91], [4.73, 5.97, 26.73], [0.65, 1.18, 26.76], [4.77, 7.31, 26.51], [0.56, 8.11, 26.51], [2.66, 3.57, 26.17], [2.28, 6.09, 26.12], [3.09, 1.05, 26.13], [5.23, 3.99, 24.87], [0.15, 3.16, 24.88], [2.68, 3.63, 24.85], [0.23, 5.69, 24.38], [5.14, 1.47, 24.39], [7.18, 5.48, 24.5], [6.45, 1.63, 24.49], [2.68, 7.71, 24.09], [0.24, 8.08, 24.04], [5.13, 7.33, 24.06], [3.14, 1.93, 22.82], [2.25, 5.21, 22.87], [2.77, 7.7, 22.75], [0.67, 1.81, 22.06], [4.72, 5.29, 22.14], [0.64, 3.08, 22.45], [4.69, 4.0, 22.43], [6.86, 7.69, 22.12], [6.42, 1.9, 22.05], [7.24, 5.21, 22.02], [1.05, 8.09, 20.7], [4.31, 7.31, 20.76], [6.81, 7.67, 20.78], [4.46, 1.52, 20.67], [0.95, 5.61, 20.68], [3.23, 1.62, 20.19], [2.18, 5.56, 20.21], [6.84, 3.66, 20.01], [4.34, 3.96, 19.87], [1.07, 3.22, 19.9], [7.08, 6.02, 18.8], [6.49, 1.0, 18.9], [6.88, 3.4, 18.71]], "relaxed_positions_A": [[1.38, 1.38, 7.69], [0.0, 0.0, 9.61], [1.38, 1.38, 11.54], [8.23, -0.01, 13.55], [1.43, 1.38, 15.57], [0.32, 8.14, 17.6], [1.38, 4.13, 7.69], [0.0, 2.76, 9.61], [1.38, 4.13, 11.54], [8.24, 2.7, 13.49], [1.43, 4.04, 15.22], [0.04, 2.71, 17.42], [1.38, 6.89, 7.69], [0.0, 5.51, 9.61], [1.38, 6.89, 11.54], [8.26, 5.55, 13.5], [1.45, 6.95, 15.39], [0.65, 5.34, 17.26], [4.14, 1.38, 7.69], [2.76, 0.0, 9.61], [4.14, 1.38, 11.54], [2.74, 0.04, 13.46], [4.08, 1.43, 15.53], [2.53, 1.08, 18.44], [4.14, 4.13, 7.69], [2.76, 2.76, 9.61], [4.14, 4.13, 11.54], [2.79, 2.71, 13.43], [4.14, 4.16, 15.3], [2.75, 3.56, 17.54], [4.14, 6.89, 7.69], [2.76, 5.51, 9.61], [4.14, 6.89, 11.54], [2.76, 5.53, 13.41], [4.09, 6.89, 15.3], [2.56, 6.58, 18.58], [6.89, 1.38, 7.69], [5.51, 0.0, 9.61], [6.89, 1.38, 11.54], [5.53, 0.02, 13.53], [6.86, 1.27, 15.59], [4.71, 8.07, 17.54], [6.89, 4.13, 7.69], [5.51, 2.76, 9.61], [6.89, 4.13, 11.54], [5.55, 2.73, 13.51], [6.95, 4.21, 15.45], [5.48, 2.98, 17.33], [6.89, 6.89, 7.69], [5.51, 5.51, 9.61], [6.89, 6.89, 11.54], [5.56, 5.54, 13.47], [6.84, 6.88, 15.83], [4.76, 5.49, 17.53], [0.52, 2.0, 30.4], [4.74, 5.15, 30.43], [0.15, 3.16, 30.74], [5.1, 4.0, 30.78], [6.77, 7.71, 30.37], [6.28, 1.93, 30.25], [7.24, 5.22, 30.2], [1.03, 8.26, 29.04], [4.29, 7.18, 29.03], [6.78, 7.82, 29.08], [4.4, 1.5, 28.47], [0.93, 5.71, 28.45], [3.17, 1.18, 28.82], [2.16, 5.98, 28.8], [6.79, 3.75, 28.31], [4.37, 4.0, 28.19], [0.96, 3.19, 28.17], [7.22, 6.07, 26.97], [6.37, 1.08, 26.98], [6.85, 3.56, 26.98], [4.71, 5.97, 26.8], [0.63, 1.18, 26.83], [4.74, 7.31, 26.59], [0.53, 8.12, 26.58], [2.63, 3.58, 26.25], [2.26, 6.1, 26.19], [3.07, 1.05, 26.2], [5.2, 3.99, 24.94], [0.12, 3.17, 24.96], [2.66, 3.63, 24.92], [0.2, 5.69, 24.45], [5.11, 1.48, 24.46], [7.16, 5.48, 24.57], [6.43, 1.64, 24.56], [2.65, 7.74, 24.15], [0.2, 8.09, 24.14], [5.09, 7.32, 24.15], [3.1, 1.92, 22.88], [2.22, 5.23, 22.93], [2.66, 7.72, 22.8], [0.62, 1.81, 22.13], [4.69, 5.32, 22.34], [0.64, 3.08, 22.52], [4.67, 4.0, 22.5], [6.83, 7.7, 22.17], [6.39, 1.89, 22.12], [7.19, 5.22, 22.1], [0.99, 8.04, 20.79], [4.29, 7.33, 20.85], [6.77, 7.63, 20.84], [4.45, 1.51, 20.73], [0.92, 5.6, 20.77], [3.22, 1.71, 20.27], [2.18, 5.51, 20.33], [6.8, 3.7, 20.09], [4.29, 4.01, 20.0], [1.07, 3.21, 19.99], [7.04, 5.99, 18.81], [6.41, 0.96, 18.92], [6.88, 3.37, 18.82]], "largest_force_eV_per_A": 0.062}, "notes_on_the_results": {"warnings": ["The interface has rearranged, moving an atom of Pd in Pd by 1.6 Å. The work includes that, and another search could end elsewhere."]}, "run_times": ["structure search with the learned potential PET-MAD and D3 (114 atoms): 527 s on 16 vCPUs (AMD EPYC).", "r²SCAN+rVV10 relaxation of a slab in our DFT code, 6 runs (54 to 114 atoms): 47 to 470 s each on 16 vCPUs (AMD EPYC, Intel Xeon).", "r²SCAN+rVV10 single point of a slab in our DFT code, 6 runs (54 to 114 atoms): 31 to 263 s each on 16 vCPUs (AMD EPYC, Intel Xeon).", "r²SCAN+rVV10 relaxation of a slab in our DFT code (114 atoms): 1,475 s on 16 vCPUs (AMD EPYC).", "r²SCAN+rVV10 single point of a slab in our DFT code (114 atoms): 840 s on 16 vCPUs (AMD EPYC)."]}